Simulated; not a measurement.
{"material": "amorphous SiO₂/largely crystalline HfO₂ with an oxide layer of 50% Lu and 50% Y", "family": "dipole layers between amorphous silica and largely crystalline hafnia", "design": {"dopant": "Lu", "codopant": "Y", "share": 50}, "added_cations_1e14_per_cm2": {"Lu": 3.63, "Y": 3.63}, "method": "Learned potentials made this structure. NEP89 quenched the two films, and PET-MAD relaxed them, and then, with every mass set to 25 u, melted the middle of the stack at 5000 K, held it at 3200 K for 4.5 ps, cooled it to 1400 K in 9 ps and then to 100 K, and relaxed it. r²SCAN at 500 eV (PAW, Γ point, dipole correction) then relaxed it for up to 12 steps, towards 0.12 eV/Å. Atoms tagged 0 stayed where the potentials put them, and those tagged 2 moved as one body. The undoped stacks' and crystalline oxides' values were calculated beforehand in the DFT code, with the same PAW files. A threshold shift is the vacuum step of a blank, which is the same stack with a layer of HfO₂, less this stack's.", "check_against_measurements": "This method missed its check: for six elements, differences between mean shifts were 0.32 V off, where 0.25 was allowed and predicting no change gives 0.44. That supports a large change's direction, and not its size. The other quantities are unchecked. No measured shift was compared for Lu. Measured with Y alone, in other stacks: −0.14 V for 0.1 nm of its oxide, and −0.22 V for 0.7 nm (Zheng et al., IEEE Transactions on Electron Devices, 2022).", "limits": "There is no silicon channel, gate metal or fixed charge, and the layer was put at the interface by hand. The potentials have no explicit long-range electrostatics. PET-MAD's energies favour large dipoles more than r²SCAN's do, so it probably exaggerates differences between layers. The slab's free faces can set its gap. The melt's height is fixed by an assumed volume for each oxide, which the added thickness mostly repeats.", "note": "This is one small glass. Its step scatters from glass to glass by 0.6 to 1.2 V, depending on the layer, so only the mean of many is a prediction. A state's shares are as the DFT code divides it among the atoms, and another division would give other shares.", "zero_of_the_shifts": "The blank only adds HfO₂ to HfO₂, which should shift nothing, yet its vacuum step lies 0.26 ± 0.05 V from that of the stack with no layer, for an unknown cause. So the zero of these shifts is unsure by about that much, and those from the blank were mostly more negative than the measured ones.", "threshold_shift_of_all_cells_V": {"mean": -0.373, "standard_error": 0.077, "cells": 128, "mean_from_the_stack_with_no_layer": -0.108}, "r2SCAN": {"vacuum_step_hafnia_less_silica_eV": -1.845, "slab_gap_eV": 3.831, "highest_filled_state_shares": {"O": 0.95, "Si": 0.03, "Hf": 0.0, "Lu": 0.0, "Y": 0.02}, "lowest_empty_state_shares": {"O": 0.4, "Si": 0.0, "Hf": 0.6, "Lu": 0.0, "Y": 0.0}, "threshold_shift_V": 0.7, "largest_force_left_eV_per_angstrom": 0.087, "dopants": {"Lu": {"effective_coordination_number": 5.13, "oxygen_bond_angstrom": 2.216, "share_of_its_oxygens_on_Si": 0.53, "share_of_its_oxygens_on_Hf": 0.53}, "Y": {"effective_coordination_number": 5.96, "oxygen_bond_angstrom": 2.336, "share_of_its_oxygens_on_Si": 0.32, "share_of_its_oxygens_on_Hf": 0.64}}, "Si_O_Si_bridges": 42, "oxygens_on_one_Si": 12, "O_O_bonds": 0}, "structure_from_the_learned_potentials": {"cell_angstrom": [10.5, 10.5, 29.0], "elements": "O O O O O O O O O Si O O Si Si O Si Si Si O O O O O O O Si O O O O O Si O O O O O O O O O O Si Si Si O Si O O O Si O O O Si Si O O Si Si Si O Si O Si Si O O Si O Si Si O Hf O O Hf Hf Hf O O Hf Hf O O O O Hf O O O O Hf Hf Hf Hf Hf O O O O Hf Hf O O O Hf O Hf O O O Hf Hf O O Hf O O Hf O Hf O O O Hf Hf O O O O O O Hf O O O O O O O O O O O Lu Lu Y Y O O Y O O Y O O O Lu Lu O O O O", "tags": "01101110110101000101001000100111001000011100110111111101000100000100111121112212122111121122111111222112222212221121222222121221111122122212111111111111111111111111", "positions_angstrom": [[2.528, 2.356, 7.785], [2.397, 7.904, 11.02], [0.345, 10.371, 10.843], [9.384, 2.866, 5.512], [2.839, 3.43, 12.21], [1.37, 4.661, 14.244], [7.374, 8.196, 12.952], [5.701, 1.542, 8.171], [4.257, 2.031, 10.402], [1.339, 7.406, 9.908], [9.777, 0.232, 5.782], [0.952, 5.916, 10.533], [1.121, 2.605, 8.559], [9.826, 2.747, 12.921], [4.651, 5.591, 5.243], [5.046, 5.304, 8.397], [5.757, 1.38, 6.558], [9.796, 9.67, 9.852], [10.267, 6.33, 7.598], [3.185, 5.928, 12.844], [6.161, 8.542, 7.9], [0.676, 4.146, 8.403], [3.751, 3.955, 14.73], [8.3, 8.687, 6.231], [2.06, 7.514, 8.383], [2.782, 2.344, 6.167], [3.451, 8.523, 13.191], [6.246, 7.569, 5.457], [6.214, 5.723, 7.365], [8.338, 10.18, 10.459], [10.374, 8.109, 9.914], [10.025, 5.407, 11.117], [2.756, 3.814, 5.479], [6.211, 10.37, 6.083], [6.906, 2.023, 10.324], [10.495, 1.789, 7.718], [9.468, 9.701, 8.237], [2.093, 6.323, 6.074], [4.251, 1.66, 5.944], [5.182, 9.087, 10.402], [1.565, 2.327, 10.117], [7.196, 7.429, 10.234], [6.706, 8.83, 6.403], [8.045, 3.649, 6.099], [2.478, 7.367, 12.583], [6.725, 0.459, 12.408], [3.29, 5.213, 6.061], [9.181, 6.558, 11.942], [0.594, 1.88, 13.352], [4.89, 6.64, 9.309], [2.814, 2.16, 11.19], [5.514, 4.015, 9.254], [6.768, 5.941, 12.611], [10.168, 4.175, 12.134], [1.117, 7.121, 7.112], [7.726, 0.979, 11.248], [1.428, 1.684, 5.518], [7.371, 4.934, 5.271], [9.78, 4.975, 8.364], [2.83, 4.465, 13.478], [6.162, 5.963, 5.76], [6.855, 2.518, 6.122], [9.676, 9.382, 6.666], [8.59, 4.231, 7.539], [10.389, 1.69, 6.086], [5.817, 8.003, 9.429], [3.717, 4.89, 7.591], [0.492, 8.458, 6.421], [6.906, 6.881, 13.958], [9.119, 5.092, 9.826], [5.568, 2.419, 9.518], [7.622, 7.062, 11.718], [3.499, 9.191, 23.757], [3.538, 6.15, 18.3], [4.539, 7.349, 17.031], [1.87, 5.394, 17.546], [1.75, 2.79, 23.327], [1.75, 8.039, 23.325], [8.632, 3.068, 16.176], [7.002, 6.75, 23.694], [3.515, 2.504, 19.744], [3.499, 5.375, 22.227], [5.25, 8.038, 23.326], [8.407, 2.134, 18.363], [10.451, 10.126, 20.155], [1.949, 9.657, 15.333], [7.012, 10.124, 19.905], [0.003, 0.126, 22.226], [5.053, 10.094, 18.079], [5.185, 10.123, 14.372], [10.498, 3.941, 23.751], [5.248, 9.506, 21.938], [10.395, 1.08, 18.517], [5.067, 3.714, 19.675], [5.165, 8.933, 19.735], [7.01, 0.473, 17.829], [6.71, 7.276, 16.897], [3.237, 2.2, 16.825], [0.001, 6.751, 23.693], [3.501, 1.501, 23.7], [1.75, 4.255, 21.935], [3.643, 1.124, 18.432], [0.213, 9.367, 16.13], [8.752, 9.51, 21.934], [1.752, 1.528, 21.745], [8.753, 6.78, 21.739], [8.75, 2.788, 23.32], [0.001, 9.193, 23.751], [8.863, 3.433, 19.932], [6.997, 3.939, 23.746], [5.246, 1.526, 21.739], [7.001, 1.5, 23.69], [10.364, 6.097, 17.866], [1.728, 9.095, 19.766], [5.25, 6.778, 21.742], [0.224, 7.393, 16.135], [5.248, 2.789, 23.32], [8.749, 4.258, 21.932], [8.755, 1.53, 21.738], [10.499, 5.374, 22.225], [1.752, 6.777, 21.742], [7.0, 0.123, 22.224], [3.37, 7.872, 19.434], [3.5, 3.942, 23.753], [6.983, 9.182, 16.538], [6.999, 5.375, 22.225], [3.5, 0.124, 22.231], [0.442, 7.769, 18.977], [0.074, 1.964, 16.708], [7.294, 1.388, 15.995], [10.015, 4.668, 16.411], [3.482, 10.28, 20.157], [1.753, 9.503, 21.933], [8.751, 8.041, 23.322], [1.689, 10.453, 18.203], [3.5, 6.75, 23.697], [0.0, 1.5, 23.697], [5.247, 4.256, 21.931], [3.787, 5.246, 20.105], [7.0, 9.191, 23.75], [5.622, 2.057, 18.204], [6.412, 7.638, 18.954], [4.805, 4.63, 17.862], [8.553, 6.999, 17.828], [6.995, 4.261, 20.122], [10.248, 6.147, 14.453], [4.689, 10.081, 12.185], [1.622, 3.519, 16.141], [7.346, 10.216, 14.45], [9.869, 5.085, 19.575], [2.852, 0.762, 12.041], [8.728, 8.505, 19.53], [0.096, 2.479, 19.81], [1.016, 7.478, 13.273], [0.982, 10.312, 12.922], [8.981, 3.203, 14.235], [8.9, 1.838, 11.953], [9.146, 10.053, 17.806], [5.187, 3.262, 16.27], [3.976, 8.742, 15.282], [8.11, 6.623, 15.0], [9.691, 9.838, 14.564], [5.677, 7.217, 14.897], [7.083, 4.201, 16.346]]}, "structure_after_r2SCAN": {"cell_angstrom": [10.5, 10.5, 29.0], "elements": "O O O O O O O O O Si O O Si Si O Si Si Si O O O O O O O Si O O O O O Si O O O O O O O O O O Si Si Si O Si O O O Si O O O Si Si O O Si Si Si O Si O Si Si O O Si O Si Si O Hf O O Hf Hf Hf O O Hf Hf O O O O Hf O O O O Hf Hf Hf Hf Hf O O O O Hf Hf O O O Hf O Hf O O O Hf Hf O O Hf O O Hf O Hf O O O Hf Hf O O O O O O Hf O O O O O O O O O O O Lu Lu Y Y O O Y O O Y O O O Lu Lu O O O O", "tags": "01101110110101000101001000100111001000011100110111111101000100000100111121112212122111121122111111222112222212221121222222121221111122122212111111111111111111111111", "positions_angstrom": [[2.528, 2.356, 7.785], [2.403, 8.06, 10.9], [0.405, 10.394, 10.751], [9.384, 2.866, 5.512], [2.833, 3.715, 11.949], [1.221, 4.984, 13.879], [7.365, 8.295, 12.744], [5.701, 1.542, 8.171], [4.362, 2.004, 10.464], [1.335, 7.445, 9.881], [9.777, 0.232, 5.782], [0.98, 5.958, 10.542], [1.121, 2.605, 8.559], [9.762, 2.811, 12.85], [4.651, 5.591, 5.243], [5.046, 5.304, 8.397], [5.757, 1.38, 6.558], [9.826, 9.666, 9.827], [10.267, 6.33, 7.598], [3.176, 6.215, 12.701], [6.161, 8.542, 7.9], [0.676, 4.146, 8.403], [3.547, 4.142, 14.465], [8.3, 8.687, 6.231], [2.06, 7.514, 8.383], [2.782, 2.344, 6.167], [3.383, 8.824, 13.079], [6.246, 7.569, 5.457], [6.214, 5.723, 7.365], [8.364, 10.16, 10.419], [10.349, 8.097, 9.904], [10.037, 5.437, 11.062], [2.756, 3.814, 5.479], [6.211, 10.37, 6.083], [7.062, 2.107, 10.223], [10.495, 1.789, 7.718], [9.468, 9.701, 8.237], [2.093, 6.323, 6.074], [4.251, 1.66, 5.944], [5.209, 9.094, 10.383], [1.59, 2.346, 10.093], [7.266, 7.449, 10.076], [6.706, 8.83, 6.403], [8.045, 3.649, 6.099], [2.455, 7.649, 12.481], [6.724, 0.57, 12.247], [3.29, 5.213, 6.061], [9.184, 6.569, 11.925], [0.568, 2.166, 13.537], [4.891, 6.637, 9.314], [2.85, 2.313, 11.138], [5.51, 4.019, 9.258], [6.697, 6.042, 12.41], [10.123, 4.114, 11.934], [1.117, 7.121, 7.112], [7.808, 1.0, 11.146], [1.428, 1.684, 5.518], [7.371, 4.934, 5.271], [9.78, 4.975, 8.364], [2.722, 4.748, 13.215], [6.162, 5.963, 5.76], [6.855, 2.518, 6.122], [9.676, 9.382, 6.666], [8.59, 4.231, 7.539], [10.389, 1.69, 6.086], [5.818, 8.003, 9.405], [3.717, 4.89, 7.591], [0.492, 8.458, 6.421], [6.756, 7.029, 13.721], [9.097, 5.179, 9.792], [5.642, 2.435, 9.509], [7.644, 7.118, 11.572], [3.078, 9.436, 23.296], [3.202, 6.219, 17.871], [4.366, 7.407, 16.752], [1.555, 5.486, 17.12], [1.328, 3.035, 22.866], [1.329, 8.284, 22.864], [8.303, 3.291, 15.892], [6.58, 6.995, 23.233], [3.032, 2.646, 19.236], [3.078, 5.62, 21.766], [4.829, 8.283, 22.865], [8.022, 2.349, 17.991], [10.08, 10.318, 19.744], [1.877, 9.83, 15.119], [6.543, 10.361, 19.491], [-0.418, 0.37, 21.765], [4.617, 10.157, 17.543], [5.135, 10.412, 14.152], [10.076, 4.186, 23.29], [4.827, 9.75, 21.477], [9.938, 1.283, 18.182], [4.64, 3.791, 19.307], [4.762, 9.046, 19.264], [6.644, 0.587, 17.464], [6.496, 7.321, 16.575], [2.927, 2.255, 16.313], [-0.421, 6.996, 23.232], [3.08, 1.746, 23.239], [1.329, 4.499, 21.474], [3.252, 1.249, 17.959], [0.18, 9.57, 15.973], [8.331, 9.754, 21.473], [1.331, 1.773, 21.284], [8.332, 7.025, 21.278], [8.328, 3.033, 22.859], [-0.42, 9.437, 23.29], [8.466, 3.674, 19.529], [6.576, 4.184, 23.286], [4.825, 1.771, 21.278], [6.58, 1.744, 23.23], [10.122, 6.22, 17.532], [1.35, 9.244, 19.381], [4.828, 7.022, 21.281], [0.067, 7.606, 15.922], [4.827, 3.034, 22.86], [8.328, 4.502, 21.471], [8.334, 1.774, 21.277], [10.078, 5.619, 21.764], [1.331, 7.021, 21.281], [6.579, 0.368, 21.764], [2.971, 8.017, 18.957], [3.079, 4.187, 23.292], [6.663, 9.278, 16.217], [6.578, 5.619, 21.764], [3.079, 0.369, 21.77], [0.062, 7.942, 18.631], [-0.292, 2.151, 16.397], [6.956, 1.61, 15.684], [9.716, 4.851, 16.031], [3.093, 10.441, 19.696], [1.332, 9.748, 21.472], [8.33, 8.286, 22.861], [1.231, 10.568, 17.751], [3.078, 6.994, 23.236], [-0.421, 1.745, 23.236], [4.826, 4.501, 21.47], [3.378, 5.388, 19.682], [6.579, 9.435, 23.29], [5.227, 2.137, 17.884], [6.182, 7.84, 18.652], [4.434, 4.673, 17.496], [8.284, 7.081, 17.518], [6.574, 4.462, 19.692], [10.122, 6.457, 14.205], [4.644, 10.311, 12.019], [1.288, 3.494, 15.569], [7.306, 10.373, 14.252], [9.59, 5.296, 19.291], [2.784, 1.006, 12.092], [8.359, 8.643, 19.151], [-0.345, 2.666, 19.485], [0.969, 7.804, 13.113], [0.937, 10.482, 12.878], [8.679, 3.268, 13.954], [9.075, 1.684, 11.906], [8.692, 10.261, 17.499], [4.934, 3.337, 15.903], [3.999, 9.055, 15.187], [7.92, 6.799, 14.81], [9.637, 10.068, 14.411], [5.485, 7.395, 14.579], [6.764, 4.462, 16.05]]}, "run_times": ["melt and quench of 2 cells with the learned potential PET-MAD, 64 runs (164 atoms): 2,047 to 5,212 s each on 4 vCPUs (AMD EPYC, Intel Xeon).", "r²SCAN relaxation, 128 runs (164 atoms): 135 to 1,045 s each on 16 vCPUs (AMD EPYC, Intel Xeon).", "HSE06 single point, 4 runs (164 atoms): 810 to 1,024 s each on 16 vCPUs (Intel Xeon)."]}